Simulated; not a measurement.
{"formula": "La2MgPtO6", "space_group": "P2_1/c", "property": "point defect", "of": {"defect": "La vacancy"}, "method": {"name": "HSE06 supercell at one k-point, with the atoms held where r²SCAN left them after a search in PBEsol, and corrected for its size", "program": "VASP 6.6.1, with our DFT code for the band gap and the permittivities, and pydefect 0.10.1 for the correction", "known_error": "This sort of defect wasn't checked systematically, but donors' levels deeper than 0.1 eV were 0.3 eV from measured ones on average, and anion vacancies' 0.5 eV; it binds localised holes less deeply than our study in r²SCAN, by up to 2 eV in the widest gaps."}, "notes": ["Charges from +1 to −3 were calculated, in a supercell of 80 atoms whose images lie 11.2 Å apart. There, at one mean-value k-point, away from Γ, VASP relaxed 51 defect structures with PBEsol, and then, with r²SCAN, the best at each charge that the defect held. A relaxation stops, often at its first step in the second functional, once it is predicted to gain under 4 meV more in the first or 8 meV in the second, and that gain is counted. One that runs out of steps may have up to 50 meV left. The size correction (after Kumagai and Oba) uses a static permittivity of 18.6 to 19.2 by axis.", "At a charge of −1 or above, the vacancy's holes can bond the anions around it in many ways. So further starting structures brought those anions together, or moved one towards the empty site. The most promising new structures, if any, were also relaxed in r²SCAN, and count where it finds them clearly lower. A still lower one isn't ruled out.", "In such a compound of Pt, HSE06's gap may be too wide as well as too narrow, and the levels' depths err with it.", "The remaining notes are on the crystal's structure and ground state.", "In our tests on compounds of Rh, Ir, Pd, Pt or Au with oxygen or a halogen, the gap in r²SCAN was typically 30 to 50% narrower than HSE06's, which may itself be too wide."], "caution": "Some of these results are doubtful; see the notes after them.", "structure": {"cell": {"a": 5.589, "b": 5.642, "c": 9.692, "beta": 125.23}, "sites": [["La", "4e", 0.2589, 0.0414, 0.7498], ["Mg", "2a", 0, 0, 0], ["Pt", "2d", 0.5, 0, 0.5], ["O", "4e", 0.1695, 0.0187, 0.2519], ["O", "4e", 0.2567, 0.7087, 0.0443], ["O", "4e", 0.3372, 0.2129, 0.0446]], "relaxed_in": "r²SCAN", "starting_structure": "a calculated one from the Open Quantum Materials Database"}, "values": {"host_band_gap_eV": 3.9, "stable_charges": null, "transition_levels": [{"charges": "0/-1", "above_valence_band_eV": null, "below_conduction_band_eV": null}, {"charges": "-1/-2", "above_valence_band_eV": null, "below_conduction_band_eV": null}, {"charges": "-2/-3", "above_valence_band_eV": 0.79, "below_conduction_band_eV": 3.11}]}, "ground_state": {"method": "r²SCAN", "program": "our DFT code", "energy_above_hull_meV_per_atom": 0, "magnetic_order": "none"}, "notes_on_the_results": {"notes": ["VASP then ran HSE06 on two of the defect's structures and on the perfect cell, with the atoms held. Those are the states that were stable in r²SCAN or might become so, and the hybrid hasn't tested any other charge. The valence-band top is the perfect cell's highest level, moved by r²SCAN's step from its k-point to the true top, and the gap of 3.9 eV is HSE06's by our DFT code. These values leave out spin–orbit coupling, which narrows the ground state's gap by 0.09 eV.", "As the Fermi level rises through the gap, the defect's charge seems to go from 0 to −1, then −2, then −3. (0/−1) isn't settled: at a charge of 0, a further hole may well be held like the one before it, but this method can't show by how much. (−1/−2) isn't settled: at a charge of −1, a further hole may well be held like the one before it, but this method can't show by how much. (−2/−3) lies 0.79 eV above the valence-band top and 3.11 eV below the conduction-band bottom. It isn't known whether the defect can turn positive.", "Counting from the valence-band top, the study from r²SCAN's energies, in the same gap, has (0/−1) not settled; (−1/−2) not settled; (−2/−3) at 1.06 eV. That study's energy at a charge of −2 isn't plain r²SCAN's, whose self-interaction tends to spread a carrier. The trapped hole's energy is taken from its orbital, as calculated in the same structure without that carrier. Not all of that study's levels are settled.", "At a charge of −3, its 8 nearest O (at first 2.41 to 2.80 Å away) move about 0.2 Å outwards. At a charge of −2, with one unpaired electron and 78% of the atoms' spin on one O and one Pt, its 8 nearest O (at first 2.41 to 2.80 Å away) move about 0.2 Å outwards.", "With self-interaction taken out, the study in r²SCAN traps a hole 1.06 eV from the valence-band top, at a charge of −2. Methods can differ by half an eV or more on such a carrier, even on one structure.", "The study in r²SCAN has these doubts, which the hybrid hasn't tested. With the Fermi level at the conduction-band bottom, Pt on La's site and a distant vacancy of Pt together cost 2.2 eV less, so there this vacancy may turn into such a pair."]}, "run_times": {"this_property": ["Our DFT code, r²SCAN single point (20 atoms, 36 k-points): 13 s on 4 vCPUs (AMD EPYC).", "Our DFT code, HSE06 single point with band energies (20 atoms, 32 k-points, bands at 1 k-point): 1.9 min on 16 vCPUs (AMD EPYC).", "Our DFT code, r²SCAN single point with band energies (20 atoms, 72 k-points, bands at 4 k-points): 22 s on 4 vCPUs (AMD EPYC).", "Our DFT code, r²SCAN DFPT Γ-point phonons, permittivity and Born charges with their ground state (20 atoms, 75 k-points, further k-points of its own for the field's response): 63 s on 16 vCPUs (AMD EPYC).", "pydefect, finite-size charge corrections, 67 runs: 2 to 3 s each on 4 vCPUs (Intel Xeon), summing to 2.4 min.", "Its runs, timed or not, include those on the perfect crystal, and the semilocal search for the defect's structures."]}}